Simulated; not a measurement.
{"formula": "Ti2FeNiPt2Al2", "space_group": "P-4m2", "property": "orbital make-up of the electronic states", "method": {"name": "r²SCAN, with Löwdin's projections of the states", "program": "our DFT code", "known_error": "In our tests on 61 crystals, our DFT code and VASP agreed within 0.05 eV on a centre and 1 point on a share nine times in ten, but another choice of orbitals often changes a share by 10 to 60% of itself, and typically moves a centre by 0.1 eV, or by 0.3 for an early metal's d and 0.7 for a metal's p."}, "notes": ["Our DFT code projects the states on free atoms' orbitals, made orthogonal by Löwdin's method, and our own script averages over energy, so counts and shares are approximate.", "A shell's centre is the mean energy of the middle 80% of its filled states, over all its element's atoms, and its marks are the means around their 10% and 90% points. Its count includes its share of the bonds, so a formally empty shell has one too.", "Energies are from the Fermi level, and states are counted down to −12 eV, or −17 for Ti 3d and Al 3p. A shell may have gaps between its marks, so its centre is a mean and needn't be a level. Weight in a distant band can pull a mark far out, and the centre too.", "Densities of states are of both spins, and are converged to about 5%, except beside narrow peaks and in dips. Those at the Fermi level are averaged over about 0.1 eV, so beside a steep edge they take in its tail.", "The rest of the states lies in shells that aren't named, such as most elements' outer s, or in no orbital, as between the atoms. Most metals' empty p shells aren't projected on, so their neighbours' counts and shares take in part of that weight.", "These states are calculated without spin–orbit coupling, which would split Pt 5d.", "The remaining notes are on the crystal's structure and ground state.", "r²SCAN can give a metal moments that are too large, or that the real one lacks, and can choose the wrong order."], "structure": {"cell": {"a": 4.282, "c": 6.075}, "sites": [["Ti", "2g", 0, 0.5, 0.2488], ["Fe", "1a", 0, 0, 0], ["Ni", "1c", 0.5, 0.5, 0.5], ["Pt", "1b", 0.5, 0.5, 0], ["Pt", "1d", 0, 0, 0.5], ["Al", "2g", 0, 0.5, 0.7489]], "relaxed_in": "r²SCAN", "starting_structure": "a calculated one from the Open Quantum Materials Database"}, "values": {"filled_shells": {"Ti 3d": {"electrons_per_atom": 2.9, "centre_eV": -2.74, "lower_mark_eV": -5.9, "upper_mark_eV": -0.5}, "Fe 3d": {"electrons_per_atom": 6.9, "centre_eV": -1.91, "lower_mark_eV": -4.0, "upper_mark_eV": -0.7}, "Ni 3d": {"electrons_per_atom": 8.9, "centre_eV": -2.0, "lower_mark_eV": -3.4, "upper_mark_eV": -0.7}, "Pt 5d": {"electrons_per_atom": 8.9, "centre_eV": -4.75, "lower_mark_eV": -6.0, "upper_mark_eV": -2.6}, "Al 3p": {"electrons_per_atom": 2.6, "centre_eV": -3.96, "lower_mark_eV": -6.9, "upper_mark_eV": -1.0}}, "states_at_the_fermi_level_per_eV_per_atom": 0.51, "mean_states_per_eV_per_atom_in_ranges_from_the_fermi_level": {"−1.5 to 0 eV": 0.7, "−0.3 to 0 eV": 0.48, "0 to 0.3 eV": 0.58, "0 to 1.5 eV": 0.82}, "shares_at_the_fermi_level_percent": {"Ti 3d": 34, "Ni 3d": 18, "Fe 3d": 15, "Pt 5d": 13, "Al 3p": 12, "the rest": 9}, "states_at_the_fermi_level_per_eV_per_atom_of_its_element": {"Ti 3d": 0.68, "Fe 3d": 0.59, "Ni 3d": 0.74, "Pt 5d": 0.26, "Al 3p": 0.23}}, "ground_state": {"method": "r²SCAN", "program": "our DFT code", "energy_above_hull_meV_per_atom": 0, "magnetic_order": "antiferromagnetic"}, "notes_on_the_results": {"notes": ["Within 1.5 eV of the Fermi level the density of states, per eV and atom and averaged over about 0.1 eV, is highest (1.75) at +1.35 eV. Within 1.5 eV of the Fermi level it is lowest (0.43) at +0.55 eV."]}, "run_times": {"this_property": ["Our DFT code, r²SCAN single point with density of states (16 atoms, 6×6×6 k-mesh, 11×11×11 k-mesh for the density of states, spin-polarised): 1.7 min on 16 vCPUs (AMD EPYC)."]}}